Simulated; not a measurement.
{"formula": "Y4CuAg3", "space_group": "P4/mmm", "property": "Bader charges", "method": {"name": "r²SCAN, with Bader's analysis of the density", "program": "our DFT code", "known_error": "In our tests on over 100 crystals, our DFT code's and VASP's mean charges of an element differed by 0.01 e in the median, and by about 0.3 e at most, in perchlorates, where our DFT code's match a calculation with all the electrons."}, "notes": ["A Bader charge is not an oxidation state: in a salt it's usually smaller, and in an alloy it also counts how the atoms share the space.", "Our own script averages the atoms' charges, and gives any maximum of the density on a bond between two like atoms of a non-metal or metalloid to those atoms.", "Electrons between the atoms, as in an electride, count as an atom's unless the density has a maximum there."], "values": {"mean_charges_e": {"Y": 1.57, "Cu": -1.58, "Ag": -1.56}, "mean_basin_volumes_Å3": {"Y": 17.1, "Cu": 26.2, "Ag": 30.0}}, "structure": {"cell": {"a": 3.58, "c": 14.402}, "sites": [["Y", "2g", 0, 0, 0.1163], ["Y", "2g", 0, 0, 0.3726], ["Cu", "1c", 0.5, 0.5, 0], ["Ag", "1d", 0.5, 0.5, 0.5], ["Ag", "2h", 0.5, 0.5, 0.2452]], "relaxed_in": "r²SCAN", "starting_structure": "a calculated one from the Alexandria database"}, "ground_state": {"method": "r²SCAN", "program": "our DFT code", "energy_above_hull_meV_per_atom": 8, "magnetic_order": "none"}, "run_times": {"this_property": ["Our DFT code, r²SCAN single point with Bader charges (8 atoms, 484 k-points): 20 s on 4 vCPUs (AMD EPYC)."]}}